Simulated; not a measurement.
{"formula": "Mg5NiPt4", "space_group": "P4/mmm", "property": "relaxed structure and formation energy", "method": {"name": "r²SCAN", "program": "our DFT code", "known_error": "On alloys and other crystals with few anions or none in our tests, it missed measured formation enthalpies by 0.05 eV per atom and volumes by 1.5% on average. Its competing phases and elements may have used any of our builds. Put on one zero, their energies agreed within 0.13 meV per atom in nine of ten, but about one magnetic run in fifty ended in another state."}, "notes": ["A learned potential took the relaxation's first steps, and DFT finished it. No distortion of lower symmetry was looked for, except any that an order of spins or orbitals brings, so the crystal may be unstable against one.", "The values with spin–orbit coupling rest on a further run, with no atom moved. All the others leave it out. In our tests on six compounds, our DFT code and VASP differed by 0.01 eV per atom on average in the coupling's effect on the formation energy.", "The hull is built from a list of measured and predicted phases of these elements, in the same method. Most of those were relaxed by a learned potential and then loosely by DFT, which in a few left the potential's cell as it was.", "In our tests the cohesive energies of 22 transition metals missed by 0.4 eV per atom on average, and a compound carries its elements' errors in proportion.", "The states at the Fermi level are averaged over about 0.1 eV.", "A label such as Mg1 counts that element's sites, in the structure's order.", "The formation energy is relative to hcp Mg, ferromagnetic fcc Ni and fcc Pt.", "Our list of phases has no other structure of this formula, so none was compared."], "values": {"formation_energy_eV_per_atom": -0.744, "energy_above_hull_meV_per_atom": 33, "cohesive_energy_eV_per_atom": 4.34, "band_gap_eV": 0.0, "states_at_fermi_level_per_eV_per_atom": 0.22, "unenhanced_sommerfeld_coefficient_mJ_per_K2_per_mol_of_atoms": 0.52, "density_g_per_cm3": 10.56, "volume_Å3_per_atom": 15.11, "magnetic_order": "none", "formation_energy_with_spin_orbit_eV_per_atom": -0.713, "band_gap_with_spin_orbit_eV": 0.0, "states_at_fermi_level_with_spin_orbit_per_eV_per_atom": 0.23, "dimensions_of_bonding": 3, "is_polar": false, "nearest_neighbours_Å": {"Mg–Ni": 2.64, "Mg–Pt": 2.71}, "neighbours": {"Mg1": "8 Pt at 2.73 Å and 4 Mg at 2.98 Å [cuboctahedron]", "Mg2": "8 Pt (4 at 2.73 and 4 at 2.74 Å) and 4 Mg at 2.98 Å [cuboctahedron]", "Mg3": "4 Ni at 2.64 Å, 4 Pt at 2.71 Å and 4 Mg at 2.98 Å", "Ni": "8 Mg at 2.64 Å and 4 Ni at 2.98 Å", "Pt1": "8 Mg at 2.73 Å and 4 Pt at 2.98 Å [cuboctahedron]", "Pt2": "8 Mg (4 at 2.71 and 4 at 2.74 Å) and 4 Pt at 2.98 Å"}, "shortest_distances_of_other_pairs_Å": {"Ni–Pt": 3.28}, "lowest_mixture_of_other_formulas": [{"formula": "MgPt", "space_group": "P4/mmm", "share_of_atoms": 0.6, "formation_energy_eV_per_atom": -0.912, "structure_is_by_analogy": true}, {"formula": "Mg3Pt2", "space_group": "C2/c", "share_of_atoms": 0.25, "formation_energy_eV_per_atom": -0.82, "structure_is_from": "our own calculations"}, {"formula": "MgNi2", "space_group": "P6_3/mmc", "share_of_atoms": 0.15, "formation_energy_eV_per_atom": -0.167, "structure_is_from": "the Materials Project"}], "energy_above_that_mixture_meV_per_atom": 33}, "structure": {"cell": {"a": 2.982, "c": 16.989}, "sites": [["Mg", "1a", 0, 0, 0], ["Mg", "2g", 0, 0, 0.2044], ["Mg", "2g", 0, 0, 0.4068], ["Ni", "1d", 0.5, 0.5, 0.5], ["Pt", "2h", 0.5, 0.5, 0.1025], ["Pt", "2h", 0.5, 0.5, 0.3071]], "relaxed_in": "r²SCAN", "before_relaxation": {"source": "a calculated one from the Alexandria database", "space_group": "P4/mmm", "cell": {"a": 2.995, "c": 17.359}, "sites": [["Mg", "1a", 0, 0, 0], ["Mg", "2g", 0, 0, 0.2043], ["Mg", "2g", 0, 0, 0.4071], ["Ni", "1d", 0.5, 0.5, 0.5], ["Pt", "2h", 0.5, 0.5, 0.1023], ["Pt", "2h", 0.5, 0.5, 0.3068]]}}, "notes_on_the_results": {"notes": ["No lower state came from starting with parallel or opposed spins."]}, "run_times": {"relaxation_and_ground_state": ["The learned potential PET-OMat, first guess at the structure, which DFT may not use (10 atoms): 9 s on 4 vCPUs (AMD EPYC).", "Our DFT code, r²SCAN single point, 9 runs: from 9 s (10 atoms, 196 k-points, light settings) to 25 s (20 atoms, 98 k-points, spin-polarised, light settings) on 4 vCPUs (AMD EPYC), summing to 2.2 min.", "Our DFT code, r²SCAN single point, 3 runs (20 atoms, spin-polarised, light settings): from 14 s (144 k-points) to 14 s (121 k-points) on 16 vCPUs (AMD EPYC), summing to 42 s.", "Our DFT code, r²SCAN relaxation, 2 runs (10 atoms): 12 s (576 k-points, 4 steps) and 19 s (324 k-points, 6 steps) on 16 vCPUs (AMD EPYC).", "Our DFT code, r²SCAN single point with band energies (10 atoms, 507 k-points, bands at 169 k-points): 10 s on 16 vCPUs (AMD EPYC).", "Our DFT code, r²SCAN single point with density of states (10 atoms, 162 k-points, 1,296-point k-mesh for the density of states): 21 s on 4 vCPUs (AMD EPYC).", "Our DFT code, r²SCAN+SOC single point with density of states (10 atoms, 162 k-points, 1,296-point k-mesh for the density of states): 25 s on 16 vCPUs (AMD EPYC).", "Together these used 40 vCPU-minutes."]}}